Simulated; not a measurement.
{"property": "how strain changes a point defect's energies", "host": "B2 RuAl", "formula": "RuAl", "defect": "vanadium on a site of Ru", "symbol": "V_Ru", "method": "Plane-wave PAW DFT, in a supercell of 128 sites with 6×6×6 k-points, Methfessel–Paxton smearing of 0.2 eV and the defect's own symmetry, at 0 K and without vibrations, dispersion or spin–orbit coupling. It started on that site and was rattled and relaxed, and no other site was searched. PBEsol relaxed the atoms to 0.005 eV/Å without strain, and to 0.01 at each strain of the series. r²SCAN and RPBE each moved the atoms again, without strain. Each method has its own lattice and elastic constants, and its cutoff's middle is 390 eV in PBEsol, 450 eV in r²SCAN and 390 eV in RPBE. Each relaxed cell was searched for lower electronic states of that symmetry. A strained one starts from the unstrained structure and magnetic order, so another form may come lower under strain. Dipoles come from the stress less the perfect supercell's, averaged over the defect's own symmetry.", "known_error": "On about 4×4×4 k-points the main method (PBEsol, or RPBE in Fe, Co and Ni) missed 63 measured volumes of solutes and vacancies in elemental metals by just over 25% of their mean size on average, with every clear sign right, which narrowly fails a mark that was set beforehand. It was worst in iron and for both vacancies that were checked, whose contractions came out about twice the measured ones. No compound was checked. The series' departures from straight lines depend on the k-mesh, and are unsure.", "definitions": "Strain and stress are positive in tension. The conventional cell's a lies along x and its b in the plane of x and y, and tensors are listed as xx, yy, zz, yz, xz and xy. The elastic dipole is minus the formation energy's slope in the strain, with the atoms' chemical potentials fixed. The relaxation volume is that energy's slope in the pressure, where 1 Å³ is 6.24 meV/GPa. It's the crystal's change of volume at a fixed number of sites. An atom's listed neighbours are only its nearest, and may leave out bonds that are over about a tenth longer. Under biaxial strain the crystal is a film on the named plane with a free face, and under uniaxial stress a bar along the named direction with free sides, both by linear elasticity.", "notes": [], "host_crystal": {"space_group": "Pm-3m", "a_b_c_Å": {"PBEsol": [2.976, 2.976, 2.976], "r²SCAN": [2.983, 2.983, 2.983], "RPBE": [3.021, 3.021, 3.021]}, "volume_per_atom_Å3": {"PBEsol": 13.18, "r²SCAN": 13.27, "RPBE": 13.79}, "bulk_modulus_GPa": {"PBEsol": 219, "r²SCAN": 221, "RPBE": 194}, "elastic_constants_in_PBEsol_GPa": {"C11": 337, "C12": 160, "C44": 136}}, "structure_in_PBEsol": {"point_group_within_0.04_Å": "m-3m", "in_words": "One V has 8 Al at 2.68 Å and 6 Ru at 2.86 Å, and lies on a site of Ru, which in the perfect crystal has 8 neighbours at a mean 2.58 Å.", "nearest_atoms_Å": ["V 0.00 0.00 0.00", "Al 1.55 1.55 1.55", "Al -1.55 1.55 1.55", "Al 1.55 1.55 -1.55", "Al -1.55 1.55 -1.55", "Al -1.55 -1.55 1.55", "Al 1.55 -1.55 1.55", "Al -1.55 -1.55 -1.55", "Al 1.55 -1.55 -1.55", "Ru 0.00 0.00 2.86", "Ru 2.86 0.00 0.00", "Ru -2.86 0.00 0.00", "Ru 0.00 0.00 -2.86", "Ru 0.00 2.86 0.00", "Ru 0.00 -2.86 0.00"]}, "Bader_charges_and_volumes_in_PBEsol": "V +0.62 e and 11.8 Å³; the perfect host's Al +1.95 e and 5.3 Å³; the perfect host's Ru -1.95 e and 21.1 Å³", "elastic_dipole_eV": {"PBEsol": [2.7, 2.7, 2.7, 0.0, 0.0, 0.0], "r²SCAN": [3.1, 3.1, 3.1, 0.0, 0.0, 0.0], "RPBE": [2.8, 2.8, 2.8, 0.0, 0.0, 0.0]}, "relaxation_volume_Å3": {"PBEsol": 2.0, "r²SCAN": 2.3, "RPBE": 2.3}, "slopes_of_the_formation_energy": {"meV_per_%_of_biaxial_strain": {"(0 0 1)": {"PBEsol": -28, "r²SCAN": -34, "RPBE": -29}}, "meV_per_%_of_strain_under_uniaxial_stress": {"[1 0 0]": {"PBEsol": -10, "r²SCAN": -12, "RPBE": -10}}}, "agreement_of_the_methods": "Each of the defect's volumes and slopes has 3 methods. Of the 3 that aren't close to zero, they agree on every sign, and their range is a median 17% of the largest size.", "series_in_PBEsol": {"hydrostatic_pressure": {"volume_change_%": [-1.5, 0.0, 1.5], "pressure_GPa": [3.41, 0.0, -3.17], "defect": {"change_in_formation_energy_meV": [40, 0, -41], "mean_distance_from_V_to_its_8_nearest_Al_Å": [2.667, 2.682, 2.698]}}, "biaxial_strain_on_(0 0 1)": {"strain_%": [-2.0, -1.0, 0.0, 1.0, 2.0], "stress_GPa": [-7.35, -3.56, 0.0, 3.35, 6.53], "volume_change_per_unit_strain": 1.05, "defect": {"change_in_formation_energy_meV": [28, 21, 0, -35, -85], "mean_distance_from_V_to_its_8_nearest_Al_Å": [2.661, 2.671, 2.682, 2.695, 2.709]}}, "uniaxial_stress_along_[1 0 0]": {"strain_%": [-1.0, 0.0, 1.0], "stress_GPa": [-2.4, 0.0, 2.28], "volume_change_per_unit_strain": 0.36, "defect": {"change_in_formation_energy_meV": [7, 0, -13], "mean_distance_from_V_to_its_8_nearest_Al_Å": [2.678, 2.682, 2.687]}}}, "run_times": ["PBEsol relaxation, in the DFT code (128 atoms): 65 s on 32 vCPUs (AMD EPYC).", "PBEsol relaxation and search for lower states of the perfect supercell, in the DFT code (128 atoms): 69 s on 32 vCPUs (AMD EPYC).", "PBEsol relaxation and search for lower states, in the DFT code (128 atoms): 1,083 s on 32 vCPUs (Intel Xeon).", "PBEsol relaxations and searches for lower states under strain of the perfect supercell, in the DFT code, 3 runs (128 atoms): 167 to 805 s each on 32 vCPUs (AMD EPYC).", "PBEsol relaxations and searches for lower states under strain, in the DFT code, 3 runs (128 atoms): 592 to 1,375 s each on 32 vCPUs (AMD EPYC, Intel Xeon).", "r²SCAN relaxation and search for lower states of the perfect supercell, in the DFT code (128 atoms): 114 s on 32 vCPUs (AMD EPYC).", "r²SCAN relaxation and search for lower states, in the DFT code (128 atoms): 328 s on 32 vCPUs (Intel Xeon).", "RPBE relaxation and search for lower states of the perfect supercell, in the DFT code (128 atoms): 80 s on 32 vCPUs (AMD EPYC).", "RPBE relaxation and search for lower states, in the DFT code (128 atoms): 304 s on 32 vCPUs (Intel Xeon)."]}